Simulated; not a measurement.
{"fragment": "H2", "formula": "H2", "covered_by": "I*, 10 in the cell, or 7.3 a nm²", "face": "γ-TiAl(110)", "about": "Part of a network of reactions for the thermal atomic layer deposition of TiAl on itself. The slab was cut from the crystal at rev-vdW-DF2's lattice (a = 2.808, c = 4.064 Å), and is 8.4 Å thick, with its lowest 57% of atoms held and Al outermost. Its indices are those of the usual four-atom cell, whose a is √2 times that one. In rev-vdW-DF2 it had the lowest surface energy, by only 1 to 3%, of 8 endings of 5 low-index faces that aren't polar, each in its smallest cell, at chemical potentials midway between those of the film's equilibria with its two neighbouring solids. In rev-vdW-DF2's tests of this slab with Cl, CO and an adatom, a finer k-mesh than the energies' moved an energy of adsorption by up to 0.02 eV (1.3%), a wider cell (where the site was the same) by 0.02 eV (1.4%), and more held layers by 0.09 eV (6.0%), where the percentages are of those energies' mean size. The film is taken to be this form of the crystal, though it may grow in another, or be amorphous. The clean slab has no moment in rev-vdW-DF2, but r²SCAN+rVV10 has a magnetic state that is 5 meV an atom lower, which isn't used.", "method": "Plane-wave PAW DFT in our DFT code. rev-vdW-DF2 made the structures and vibrations, from starts that learned potentials proposed, and r²SCAN+rVV10, optB88-vdW and RPBE are single points on those structures. optB88-vdW is close kin to rev-vdW-DF2, so their agreement shows little. RPBE has no dispersion, so it binds large fragments too weakly, to the slab and to each other. A star marks what is adsorbed. Energies are electronic, with no zero-point energy unless they say so. PET-MAD ran with D3 dispersion. The slab is Al48Ti36, with its lowest 48 atoms held, in a cell of 1.37 nm² by 27.5 Å, with a dipole correction. Its k-mesh is 2×2 shifted for structures and 3×3 for energies, which are extrapolated from a Gaussian smearing of 0.2 eV. Each energy had a search for lower electronic states. rev-vdW-DF2's also tested for a magnet, and the other methods have spin only where it found one. In a bond or a structure the slab's atoms are marked (s) and the layer's (l), and z is from the slab's highest atom under the layer alone. Atoms count as bonded within 1.22 times the sum of their covalent radii plus 0.1 Å, and hollows of different stacking aren't told apart. Wavenumbers are with the slab held still, so by the reduced mass the stretch of a bond to one of its atoms is too low, by up to about half where that atom is much the lighter. The layer is held still too, so the stretch of a heavy atom's bond to one of its light atoms can be several times too low. The layer's copies are spectators, and whatever the equation names is added to them. Every structure has that same count, which stay whole on the slab but are arranged anew, and its energy is taken against the layer alone, as its own search arranged it, which needn't be the lowest way. What is added can squeeze the spectators into the rest of a small cell, which can cost more than on a wide face at this coverage. Only a metal atom that is added, bare or in a complex, may bond to spectators, and not if one of its ligands is their like. Any other bond to one counts as another species, and so as another step. Whether such a layer would form, or last at a process's temperature, isn't tested here.", "the_layer_alone_in_rev-vdW-DF2": {"copies_by_their_bonds": {"I to 1 Al": 4, "I to 2 Al": 4, "I to 1 Al and 2 Ti": 1, "I to 2 Al and 2 Ti": 1}, "it_rebuilds_the_face": "It moves atoms of the slab by up to about 1.8 Å."}, "known_errors": ["Against 9 binding energies of H, O and small molecules on Ru, Rh and Ir, derived from measurements, the mean absolute error was 0.33 eV (29% of the mean size) in rev-vdW-DF2, 0.49 (43%) in r²SCAN+rVV10, 0.33 (29%) in optB88-vdW and 0.29 (25%) in RPBE. In rev-vdW-DF2, all of them were too strong. RPBE's error is mostly that of NH₃ and two alkanes, which it binds too weakly or not at all. In rev-vdW-DF2, 7 differences between them of over 0.2 eV (0.61 on average) were 25% off, and 100% had the right sign. So rev-vdW-DF2 missed our pass mark (0.2 eV and 25%, with differences under 50% off and 85% right in sign). Trends between faces are barely tested. No measured case had a halogen, a precursor or a large ligand, or was on Mo or a compound.", "That check is of clean faces. Among spectators only two values were checked, water's binding among O on Ru and CO's barrier to burning among O on Rh (with 0.44 of a layer, against the measured 0.5), and the mean absolute error was 0.18 eV (20% of the mean size) in rev-vdW-DF2, 0.33 (37%) in r²SCAN+rVV10, 0.18 (21%) in optB88-vdW and 0.27 (30%) in RPBE. These are too few for a pass.", "A lower arrangement may exist. A fragment that is no step's reactant has seldom had such a start.", "Of 161 random states and tops on covered faces, a search twice as long from another seed found one lower by over 0.1 eV for 29 (18%), by 1.12 eV at most, and only a higher one for 25. It found one for 1 of the 2 that had none.", "In 14 random cases with no spin in the narrower cells, VASP's r²SCAN+rVV10 gave the saddles' heights over their two ends within 0.008 eV of this program's on average (1.0% of their mean size), and 0.04 eV at worst."], "search": "The learned potential PET-MAD relaxed 112 starts, and then 64 changes to the lowest. The starts brought the free molecule down onto the layer or into a hole in it, or took its poses from the clean face, so a lower form may lie behind a barrier. Some were set aside, as it left the surface (14 starts); one of the slab's atoms left its site (10 starts); it broke up (2 starts). Another learned potential relaxed the lowest again. DFT relaxed 7 of the proposed structures. The given state is from one that was taken from the path of a step.", "reaction": "H2(g) → H2*", "its_energy_eV": {"covered": {"rev-vdW-DF2": -0.05, "r²SCAN+rVV10": -0.04, "optB88-vdW": -0.06, "RPBE": 0.0, "range": "0.06 eV, of values near zero (0.02 eV without RPBE)", "signs": "too near zero to tell"}, "clean": {"rev-vdW-DF2": -0.05, "r²SCAN+rVV10": -0.04, "optB88-vdW": -0.06, "RPBE": 0.0}}, "rise_from_the_clean_face_eV": {"rev-vdW-DF2": 0.0, "r²SCAN+rVV10": 0.0, "optB88-vdW": -0.01, "RPBE": 0.0, "range": "0.01 eV, of values near zero (0.01 eV without RPBE)", "signs": "too near zero to tell"}, "in_rev-vdW-DF2": {"bonded": "it lies clear of the slab", "bonded_on_the_clean_face": "no bond to the slab", "bonds_to_the_slab_Å": "none, and the nearest contact is 5.00 Å", "own_bonds_Å": {"H1–H2": 0.75}, "bader_charge_e": -0.01, "bader_charges_e": {"H1": -0.0, "H2": -0.01}, "work_function_eV": {"the_layer_alone": 4.99, "with_it": 4.99}, "wavenumbers_cm-1": "73 94 110 146 151 4278", "to_the_nearest_spectators_Å": ["H1–I(l) 3.53", "H1–I(l) 3.74", "H1–I(l) 3.98"], "structure_Å": "H1 0.00 0.00 4.07; H2 0.14 -0.57 4.55; I(l) -0.84 2.51 1.74; I(l) 0.21 -1.98 0.91; I(l) 3.25 0.19 1.77"}, "doubts": ["Some of these results are doubtful; see the notes after them."], "notes_on_the_results": {"doubts": ["H2*, with the layer, moves an atom of the slab by about 2.17 Å, so it doesn't simply lie on the face as that was cut.", "In rev-vdW-DF2 1 of 7 starts of H2* didn't stay as they were. The lowest of those moved an atom of the surface by 2.4 Å, 0.33 eV below the given state, which may be short-lived."]}, "run_times": ["a search for a fragment's layers with the learned potential PET-MAD (98 atoms): 3,513 s on 16 vCPUs (AMD EPYC).", "anneals by molecular dynamics, and relaxations with a learned potential, and not DFT (94 atoms): 126 s on one shared H100.", "relaxations with a learned potential, and not DFT, 2 runs (94 to 96 atoms): 2 to 3 s each on one shared H100.", "rev-vdW-DF2 relaxation of a slab in our DFT code, 13 runs (94 to 96 atoms): 36 to 585 s each on 16 vCPUs (AMD EPYC, Intel Xeon).", "rev-vdW-DF2 single point on a slab in our DFT code, with a search for lower electronic states, 7 runs (94 to 96 atoms): 28 to 654 s each on 16 vCPUs (AMD EPYC, Intel Xeon).", "a search for a fragment's poses with the learned potential PET-MAD (86 atoms): 153 s on 16 vCPUs (Intel Xeon).", "a search for a fragment's poses among spectators with the learned potential PET-MAD (96 atoms): 1,103 s on 16 vCPUs (Intel Xeon).", "r²SCAN+rVV10 single point on a slab in our DFT code, with a search for lower electronic states, 4 runs (94 to 96 atoms): 144 to 475 s each on 16 vCPUs (AMD EPYC, Intel Xeon).", "optB88-vdW single point on a slab in our DFT code, with a search for lower electronic states, 4 runs (94 to 96 atoms): 66 to 150 s each on 16 vCPUs (AMD EPYC, Intel Xeon).", "RPBE single point on a slab in our DFT code, with a search for lower electronic states, 4 runs (94 to 96 atoms): 50 to 93 s each on 16 vCPUs (AMD EPYC, Intel Xeon).", "rev-vdW-DF2 force constants of an adsorbate by finite differences in our DFT code, 2 runs (96 atoms): 142 to 165 s each on 16 vCPUs (AMD EPYC)."]}